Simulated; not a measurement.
{"formula": "LaScGa", "space_group": "P4/nmm", "property": "magnetic ground state among collinear orders", "method": {"name": "r²SCAN", "program": "dft", "known_error": "On metals with no moment on V to Ni or in an f shell in our tests, it told rightly whether a magnet has a net moment or is an antiferromagnet in 4 of 7, gave moments to 7 of 18 that have no magnetic order, and made weak magnets' moments several times too large. Its competing phases and elements may have used one too. Put on one zero, their energies agreed within 0.13 meV per atom in nine of ten, but about one magnetic run in fifty ended in another state."}, "notes": ["The moments are spins alone, and a site's is that within a sphere whose radius is about 0.4 of its atom's shortest bond.", "The polarisation is averaged over about 0.1 eV.", "r²SCAN can give a metal moments that are too large, or that the real one lacks, and can choose the wrong order."], "caution": "Some of these results are doubtful; see the notes after them.", "structure": {"origin_choice": 2, "cell": {"a": 4.638, "c": 7.466}, "sites": [["La", "2c", 0.25, 0.25, 0.353], ["Sc", "2a", 0.75, 0.25, 0], ["Ga", "2c", 0.25, 0.25, 0.7798]], "relaxed_in": "r²SCAN", "starting_structure": "a calculated one from the Alexandria database"}, "values": {"magnetic_order": "ferromagnetic", "kind_of_order_is_decided_in_this_method": true, "net_moment_μB_per_formula_unit": 0.99, "magnetisation_T": 0.14, "site_moments_μB": {"La": 0.22, "Sc": 0.3, "Ga": -0.09}, "spin_polarisation_at_fermi_level_percent": 65, "list_of_orders": [{"order": "parallel spins", "energy_meV_per_magnetic_atom": 0}, {"order": "spins opposed in all of the La–La pairs at 6.21 Å (no moment on Sc)", "energy_meV_per_magnetic_atom": 33}, {"order": "parallel spins on Sc (0.1 μB on La)", "energy_meV_per_magnetic_atom": 37}]}, "ground_state": {"method": "r²SCAN", "program": "dft", "energy_above_hull_meV_per_atom": 0}, "notes_on_the_results": {"notes": ["By their coarse meshes of k-points, the list's energies can be several meV off.", "This is the lowest state found from 14 collinear starts. The list's distances and energies, per La or Sc atom, are from rougher runs with fewer k-points, on the structure relaxed from parallel spins. The list leaves out further states, from +42 up."]}}